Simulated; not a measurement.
{"property": "capture of carriers at a defect's level", "host": "α-quartz SiO₂", "formula": "SiO2", "space_group": "P3_221", "defect": "Ga on a site of Si next to S on a site of O", "symbol": "Ga_Si–S_O", "level": "(0/-1)", "series": ["Capture at the levels of Ga_Si–S_O in α-quartz SiO₂", "Capture at the (0/-1) level of Ga_Si in α-quartz SiO₂, alone and with a neighbouring defect", "Capture at the (0/-1) level of S_O in α-quartz SiO₂, alone and with a neighbouring defect"], "method": "Every value is calculated by DFT, and not measured, in our plane-wave PAW DFT code. Each is under its method's name: the screened hybrid HSE06; DD-r²SCAN, which is r²SCAN with a share of 1/ε∞ = 0.417 of unscreened exact exchange; the middle-range hybrid HISS; or plain r²SCAN, whose gap is too narrow. The cell has 144 sites, on r²SCAN's lattice, with one mean-value k-point and smooth cutoffs centred on 510 eV (HSE06 and HISS) and 540 eV (DD-r²SCAN and r²SCAN). Each charge's start came from a search of many sites, shapes and spins in r²SCAN and HSE06, on an earlier build. HSE06 relaxed those starts. To find two states that a downhill path joins, one charge's structure is then given the other charge and relaxed. Each method relaxed both states at those spins, and followed each along the line through the minima, with closed shells kept unpolarised. Lower electronic states were searched for at both minima's structures, and not at the other points. The points take a looser SCF tolerance than the default, which moved a test's energy by under 0.2 meV. Where the carrier leaves its orbital on the defect, the difference of the two curves is extended as a straight line. Levels have Kumagai and Oba's correction (Phys. Rev. B 89, 195205), and count from that method's own band edges. The ions beyond the cell are added, as a second vibration that a point charge displaces, to the relaxation energies, Huang–Rhys factors, light, barriers and cross-sections. Cross-sections follow Alkauskas, Yan and Van de Walle (Phys. Rev. B 90, 075202), on each method's anharmonic curves. All take HSE06's electron–phonon coupling with the bands within 26 meV of the edge, uncorrected for the cell's charge, and a point charge's Sommerfeld factor at HSE06's harmonic mean mass. That analysis is by our own code. There is no spin–orbit coupling, dispersion term, vibrational entropy or narrowing of the gap by vibrations.", "lab_check": {"result": "This kind missed most of the marks that were set before it was compared with measurements. Only its levels passed. The figures are HSE06's, mostly for Si, Ge and GaN, and no gate oxide or silicon nitride was checked.", "levels": "Passed in HSE06 and DD-r²SCAN, and missed in the other two. 55 of 57 were found, and missed by 0.13 eV on average (10% of the gap), and by up to 0.67. DD-r²SCAN's missed by 0.13, HISS's by 0.18 and r²SCAN's by 0.28. Differences within a host missed by 0.14 eV, which is 90% of their mean size, though those over 0.2 eV had the right sign in 93% of pairs. The only three in oxides (Ga₂O₃ and ZnO) were all about 0.4 eV too shallow (34 to 71% of their depth). HSE06's gaps of GaN and AlN are 8% too narrow, and the other hybrids' 5 to 16% too wide. Oxides' gaps may be further off.", "relaxation_energies": "Missed. 20 were too large by 0.17 eV on average (53% of the measured mean), as an offset and not a factor, and the other hybrids' were larger still. In GaN about 0.07 eV of that comes from how the measured ones are defined. Changes within a host were good to 28%, and those over 0.1 eV had the right sign in 96% of pairs. Ten phonon energies were 37% too low, largely as they leave out the ions beyond the cell.", "light": "Missed. All 16 energies were too low, by 0.45 eV on average (17%; DD-r²SCAN's missed by 12% and HISS's by 11%) and by up to 1.3 in ZnO, though changes over 0.2 eV within a host all had the right sign. Ten widths in GaN were within 11% on average, but their order was unreliable.", "cross_sections": "Missed badly. 30 of 44 got a value. The 16 that release under three times their relaxation energy were off by a median factor of 10, and by up to 10⁵. The other 14 were off by a median factor of about 6,000, and by up to 10¹⁰ or more, nearly all too low, as were all 7 at attractive centres.", "barriers": "Missed. The cross-sections' own had a value for only 11, which missed by 0.02 eV on average, or as much as their size. Of the 16 classical barriers on the curves, 8 were under 0.1 eV, and the rest were 0.12 to 2.3 eV. So a high barrier or a small cross-section here doesn't show that the real capture is slow."}, "known_error": "A random sample, of 69 levels of 25 defects, was repeated in HSE06 in a cell about twice as large, at one k-point. In gaps over 2 eV the levels moved by 0.3% of the gap on average, the relaxation energies by 1.5% of their mean and the barriers by 5% of theirs. In narrower gaps those were 1.3%, 7% and 27%, the last mostly in a few cases. Cross-sections typically moved under twofold, but at worst by over 10⁵ (in Ge). By the later, fuller set of those repeats, about one in nine distances between the minima, and one in seven Huang–Rhys factors, moved by 10% or more. Searching 26 crossings in all coordinates changed their barriers by about 20% of their mean, and lowered 5 by over 0.1 eV. In a small cell, VASP's HSE06 repeated 172 sums of the two relaxation energies to 0.3% of their mean in the wider gaps, and to 0.5% in the narrower. In one more it ended in another electronic state, and was 55% higher. A barrier that rests on an extended curve is rough. Searching 61 defects again, with three times the random moves, found a lower state at 7 of their 183 stable charges (4%).", "definitions": "Q is the mass-weighted distance along the straight line from the higher charge's minimum (x = 0) to the lower's (x = 1). A charge's relaxation energy is its energy at the other's structure above its own minimum. Its phonon energy is from the cell's curvature along Q about that minimum, and its Huang–Rhys factor counts the phonons in its relaxation. A barrier on the curves is the least classical energy at which the two states meet, with the carrier at its band's edge. Tunnelling or a crossing off the line can make a real activation energy far lower, and a repulsive centre's field adds to it. Marcus's is (released − λ)²/4λ, for the mean relaxation energy λ, where the two are within twofold. A capture is inverted if it releases more than the final charge's relaxation energy. Light's energies are vertical ones, between the level and that band's edge. They're given where they lie in the gap and both charges keep the carrier on the defect, and don't show that it glows. A width is at half height, for a Gaussian. It takes one vibration along the line for all those in the cell, and so is narrower than they would give wherever soft and stiff ones both take part. A cross-section is for direct capture by many phonons alone, into one final structure, and is the coefficient over √(3kT/m), with the density-of-states mass. It leaves out capture through excited or hydrogen-like states, other vibrations, Auger capture and light, so a real one can be far larger. The carrier is taken to be in its band, though many oxides trap holes by themselves. A host's atom between the sites, with an empty site beside it, has sometimes just swung aside by about 1 Å, with its bonds whole. A small v is a vacancy.", "notes_with_values_in_HSE06_unless_they_name_another_method": ["Some of these results are doubtful; see the notes after them."], "band_gap_eV": {"HSE06": 7.82, "DD-r²SCAN": 10.58, "HISS": 8.97, "r²SCAN": 6.61}, "level_above_valence_band_eV": {"HSE06": 2.86, "DD-r²SCAN": 4.57, "HISS": 3.56, "r²SCAN": 2.05}, "distance_between_the_minima_u½Å": {"HSE06": 2.62, "DD-r²SCAN": 2.65, "HISS": 2.6, "r²SCAN": 2.65}, "longest_move_of_an_atom_Å": {"HSE06": 0.2, "DD-r²SCAN": 0.22, "HISS": 0.21, "r²SCAN": 0.19}, "part_of_each_relaxation_energy_from_ions_beyond_the_cell_eV": 0.33, "states": [{"charge": 0, "net_spin_μB": 1, "structure_in_HSE06": "One S lies 0.64 Å from a 2-fold site of O, with 1 Si at 2.13 Å and 1 Ga at 2.33 Å. One Ga lies 0.42 Å from a 4-fold site of Si, with 3 O at 1.76 to 1.79 Å and 1 S at 2.33 Å. Those two atoms are 2.34 Å apart.", "relaxation_energy_eV": {"HSE06": 1.04, "DD-r²SCAN": 1.13, "HISS": 1.12, "r²SCAN": 0.94}, "phonon_energy_meV": {"HSE06": 29, "DD-r²SCAN": 30, "HISS": 30, "r²SCAN": 27}, "Huang_Rhys_factor": {"HSE06": 27.0, "DD-r²SCAN": 30.0, "HISS": 29.0, "r²SCAN": 25.0}}, {"charge": -1, "net_spin_μB": 0, "structure_in_HSE06": "One S lies 0.67 Å from a 2-fold site of O, with 1 Si at 2.04 Å and 1 Ga at 2.20 Å. One Ga lies on a 4-fold site of Si, with 3 O at 1.79 to 1.81 Å and 1 S at 2.20 Å. Those two atoms are 2.20 Å apart.", "relaxation_energy_eV": {"HSE06": 1.13, "DD-r²SCAN": 1.2, "HISS": 1.19, "r²SCAN": 1.07}, "phonon_energy_meV": {"HSE06": 33, "DD-r²SCAN": 34, "HISS": 34, "r²SCAN": 31}, "Huang_Rhys_factor": {"HSE06": 27.0, "DD-r²SCAN": 28.0, "HISS": 28.0, "r²SCAN": 27.0}}], "electron_capture": {"reaction": "Ga_Si–S_O(0) + e⁻ → Ga_Si–S_O(-1)", "centre": "neutral", "energy_released_eV": {"HSE06": 4.96, "DD-r²SCAN": 6.01, "HISS": 5.41, "r²SCAN": 4.56}, "barrier_on_the_curves_eV": {"HSE06": "over 2.5", "DD-r²SCAN": "over 2.5", "HISS": "over 2.5", "r²SCAN": "over 2.5"}, "Marcus's_barrier_eV": {"HSE06": "over 2.5", "DD-r²SCAN": "over 2.5", "HISS": "over 2.5", "r²SCAN": "over 2.5"}, "emitted_light_eV": {"HSE06": 3.83, "DD-r²SCAN": 4.81, "HISS": 4.22, "r²SCAN": 3.49}, "its_width_at_0_K_eV": {"HSE06": 0.61, "DD-r²SCAN": 0.62, "HISS": 0.62, "r²SCAN": 0.59}, "absorbed_light_that_frees_the_carrier_eV": {"HSE06": 6.0, "DD-r²SCAN": 7.14, "HISS": 6.53, "r²SCAN": 5.5}, "doubts_on_the_cross_section": "In HSE06 the capture releases over three times its relaxation energy, where one vibration gives far too little, and other routes usually take over.", "direct_multiphonon_cross_section_at_300_K_cm²": {"HSE06": "under 1e-24", "DD-r²SCAN": "under 1e-24", "HISS": "under 1e-24", "r²SCAN": "under 1e-24"}, "in_HSE06": {"coupling_eV_per_u½Å": 0.0033, "coupling_taken_at": "Ga_Si–S_O(-1)", "Sommerfeld_factor_at_300_K": 1.0}}, "hole_capture": {"reaction": "Ga_Si–S_O(-1) + h⁺ → Ga_Si–S_O(0)", "centre": "attractive", "energy_released_eV": {"HSE06": 2.86, "DD-r²SCAN": 4.57, "HISS": 3.56, "r²SCAN": 2.05}, "barrier_rests_on_an_extended_curve_in": "DD-r²SCAN and r²SCAN", "barrier_on_the_curves_eV": {"DD-r²SCAN": "over 2.5"}, "Marcus's_barrier_eV": {"HSE06": 0.72, "DD-r²SCAN": 2.48, "HISS": 1.25, "r²SCAN": 0.27}, "emitted_light_eV": {"HSE06": 1.82, "DD-r²SCAN": 3.44, "HISS": 2.44, "r²SCAN": 1.11}, "its_width_at_0_K_eV": {"HSE06": 0.58, "DD-r²SCAN": 0.6, "HISS": 0.6, "r²SCAN": 0.55}, "absorbed_light_that_frees_the_carrier_eV": {"HSE06": 3.99, "DD-r²SCAN": 5.77, "HISS": 4.75, "r²SCAN": 3.12}, "doubts_on_the_cross_section": "With the coupling at Ga_Si–S_O(-1) instead, HSE06 gives 1.1e-21 cm². An attractive centre often captures much faster through its hydrogen-like states.", "direct_multiphonon_cross_section_at_300_K_cm²": {"HSE06": 1.6e-19, "DD-r²SCAN": "under 1e-24", "HISS": 5.7e-23, "r²SCAN": 2.9e-16}, "in_HSE06": {"coupling_eV_per_u½Å": 0.011, "coupling_taken_at": "Ga_Si–S_O(0)", "Sommerfeld_factor_at_300_K": 63.0, "coefficient_at_300_K_cm³_per_s": 8.9e-13, "cross_section_cm²": {"150 K": 1e-19, "450 K": 3.8e-19}, "its_activation_energy_near_300_K_eV": 0.04}}, "agreement_between_methods": {"the_level_lies": {"in the gap's lower half": "HSE06, DD-r²SCAN, HISS and r²SCAN"}, "the_lower_barrier_on_the_curves_is": {"the hole's": "HSE06, HISS and r²SCAN", "neither, within 0.05 eV or both too high": "DD-r²SCAN"}, "the_electron's_capture_is": {"inverted": "HSE06, DD-r²SCAN, HISS and r²SCAN"}, "the_hole's_capture_is": {"inverted": "HSE06, DD-r²SCAN, HISS and r²SCAN"}, "range_of_λ_among_the_hybrids_as_percent_of_its_mean": 7}, "atoms_in_HSE06": {"orbital_that_takes_the_carrier": "By Löwdin's projections at x = 0.5 and one k-point, which can make like atoms differ, it has 80% on S1 (mostly p), and 0% on the half of the atoms that is furthest from the defect.", "bonds_and_near_distances_that_change_most_Å_from_0_to_-1": ["S1–Ga1 2.335 → 2.201", "Si1–S1 2.130 → 2.036", "O2–Ga1 1.769 → 1.806", "O1–Ga1 1.763 → 1.792", "Si1–O4 1.591 → 1.618", "O3–Ga1 1.791 → 1.815"], "columns": "atom | place at x = 0, in Å from the defect's middle | move to x = 1, in Å | moments at x = 0 and 1, in μB | Bader charges likewise", "nearest_atoms": ["S1 | -0.57 -0.66 0.78 | -0.02 -0.02 0.07 | 0.78 0.00 | -0.65 -1.26", "Ga1 | 0.57 0.66 -0.78 | -0.12 -0.10 0.12 | 0.01 0.00 | 1.96 1.91", "O1 | -0.33 2.14 -1.13 | 0.01 -0.02 0.03 | 0.00 0.00 | -1.52 -1.54", "O2 | 2.11 0.86 0.07 | 0.00 -0.06 -0.07 | 0.01 0.00 | -1.52 -1.54", "O3 | 0.40 -0.61 -2.02 | 0.08 0.11 -0.10 | 0.03 0.00 | -1.51 -1.55", "Si1 | -2.44 0.19 1.34 | 0.08 0.00 -0.02 | 0.04 0.00 | 3.25 3.23", "O5 | 0.41 -0.69 3.67 | 0.02 -0.07 0.11 | 0.02 0.00 | -1.67 -1.68"]}, "curves_in_HSE06": {"columns": "x | Q in u½Å | the cell's energy in eV above its own minimum, of Ga_Si–S_O(0) | of Ga_Si–S_O(-1). Brackets mark a point that the curve leaves out, as one charge's electrons are changing their state there or before it, and a dash one that wasn't obtained.", "points": ["-1.93 | -5.05 | 2.605 | 6.263", "-1.43 | -3.73 | 1.406 | 4.357", "-0.94 | -2.45 | 0.603 | 2.833", "-0.45 | -1.18 | 0.138 | 1.629", "0.00 | 0.00 | 0.000 | 0.800", "0.25 | 0.65 | 0.043 | 0.460", "0.50 | 1.31 | 0.174 | 0.209", "0.75 | 1.96 | 0.394 | 0.054", "1.00 | 2.62 | 0.709 | 0.000", "1.41 | 3.68 | 1.427 | 0.151", "1.80 | 4.72 | 2.367 | 0.614", "2.20 | 5.76 | (3.465) | 1.411", "2.61 | 6.82 | – | 2.609"]}, "host_crystal": {"primitive_cell_Å": ["4.9192 0.0000 0.0000", "-2.4596 4.2602 0.0000", "0.0000 0.0000 5.4160"], "supercell_matrix": [[-2, 1, 0], [-2, -3, 0], [2, 1, 2]], "nearest_image_Å": 13, "means_over_directions_in_r²SCAN": {"optical_permittivity": 2.4, "static_permittivity": 4.5, "mean_longitudinal_optical_phonon_meV": 124}, "masses_of_one_band_and_valley_in_HSE06": {"electron": {"density_of_states": 0.49, "harmonic_mean": 0.49}, "hole": {"density_of_states": 4.2, "harmonic_mean": 3.0}}}, "notes_on_the_results": {"notes_with_values_in_HSE06_unless_they_name_another_method": ["A level that involves a strongly relaxed state can depend on the cell. "]}, "run_times": ["HSE06 relaxation and search for lower electronic states in our DFT code, 3 runs (144 atoms): 21 to 35 s each on one H100.", "HSE06 in our DFT code: both charges' relaxations, the points of both curves, and the searches for lower electronic states (144 atoms): 126 s on one H100.", "HSE06 relaxation of the perfect supercell, and band edges in the primitive cell, in our DFT code (144 atoms): 15 s on one H200.", "HSE06 electron–phonon couplings with the band edges in our DFT code (144 atoms): 108 s on one H100.", "DD-r²SCAN in our DFT code: both charges' relaxations, the points of both curves, and the searches for lower electronic states (144 atoms): 203 s on one H100.", "DD-r²SCAN relaxation of the perfect supercell, and band edges in the primitive cell, in our DFT code (144 atoms): 14 s on one H200.", "HISS in our DFT code: both charges' relaxations, the points of both curves, and the searches for lower electronic states (144 atoms): 186 s on one H100.", "HISS relaxation of the perfect supercell, and band edges in the primitive cell, in our DFT code (144 atoms): 24 s on one H200.", "r²SCAN in our DFT code: both charges' relaxations, the points of both curves, and the searches for lower electronic states (144 atoms): 470 s on 32 vCPUs (Intel Xeon 6975P-C).", "r²SCAN relaxation of the perfect supercell, and band edges in the primitive cell, in our DFT code (144 atoms): 10 s on 32 vCPUs (AMD EPYC)."]}